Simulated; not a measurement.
{"formula": "MgHg2CdSe4", "space_group": "I-42m", "property": "lattice thermal conductivity", "of": {"temperature_K": 600}, "method": {"name": "the phonons' Boltzmann equation with three-phonon, four-phonon and isotope scattering, and wave-like tunnelling between branches, on forces from r²SCAN+rVV10", "program": "The DFT code, phono3py 4.13 and FourPhonon 1.3, with our own scripts for the force constants", "known_error": "In our tests near 300 K, some in PBEsol, crystals that were too anharmonic for this method or had imaginary modes came out at 0.3 to 4 times the measured value."}, "notes": ["Mg and Hg are ordered here on sites with like surroundings, over which a real sample may mix them at random. The conductivity is the ordered model's. Scattering by disorder is left out, so the disordered alloy's may be several times lower, above all where it mixes unlike masses.", "Wavevectors q are in the reciprocal axes of the conventional cell.", "The values leave out spin–orbit coupling.", "The remaining notes are on the crystal's structure and ground state.", "Without spin–orbit coupling, a narrow gap in r²SCAN+rVV10 of a compound of Sb, Te, Hg or Tl can be too wide as well as too narrow."], "caution": "Some of these results are doubtful; see the notes after them.", "values": {"conductivity_W_per_m_K": null}, "structure": {"cell": {"a": 6.097, "c": 12.075}, "sites": [["Mg", "2a", 0, 0, 0], ["Hg", "4d", 0, 0.5, 0.25], ["Cd", "2b", 0, 0, 0.5], ["Se", "8i", 0.2445, 0.2445, 0.1208]], "relaxed_in": "r²SCAN+rVV10", "starting_structure": "a calculated one from the Alexandria database"}, "ground_state": {"method": "r²SCAN+rVV10", "program": "dft", "energy_above_hull_meV_per_atom": 28, "magnetic_order": "none"}, "notes_on_the_results": {"notes": ["The conductivity isn't settled, since in displacements as large as thermal motion's at 600 K the cubic forces are 37.2% of the harmonic ones, and we trust force constants of the lattice at rest only up to 30%. The fitted force constants give no imaginary phonon.", "Its phonons' widths are on average 18.9% of their frequencies, counting none as over 100%, where we trust this perturbation theory only up to 8%. Without four-phonon scattering, whose calculated rates are unsure once they are so high, the mean width would be 9.3%. The solution itself came to 0.33 W/(m K), as a mean over directions. That and the figures below may be far off, and count as no values. In our tests, crystals that were too anharmonic mostly came out at 0.4 to 0.9 times their measured conductivities, but CuI at 4 times. The force constants were fitted to the forces in 140 randomly displaced supercells, with Born charges found by perturbation theory with r²SCAN.", "By direction, the solution came to 0.37 W/(m K) in the plane of a and b, and 0.25 along c.", "The heat capacity is 1.46 MJ/(m³ K). In displacements as large as classical thermal motion's, the cubic forces are 37% of the harmonic ones. The strongest bonds set that figure, which says little of a loosely held atom. Over all the modes, most of which carry little heat, the phonons' widths are on average 18.9% of their frequencies, and would be 9.3% without four-phonon scattering. Four-phonon collisions make 57% of the scattering of those that carry the heat.", "Half of the heat is carried by phonons below 49 cm⁻¹, and nine tenths below 82, in a spectrum that reaches 294 and whose widest gap runs from 189 to 274. Half is carried by free paths of over 1.8 nm, in modes that hold 2.8% of the heat capacity. Half is carried by phonons that are faster than 1.3 km/s, and half by those that live longer than 1.3 ps. These medians follow whichever modes still carry the heat, so more scattering can raise them.", "By frequency, in steps of 20 cm⁻¹ from zero, the shares of the heat are 24, 16, 30, 18, 6 and 1%, with 5% above 120. By branch, counted from the lowest at each wavevector, the first 6 carry 14, 11, 7, 4, 2 and 2%, and the other 18 together 59%.", "These are the 8 modes with the largest shares of the heat on this mesh of 1,210 wavevectors, each with its number of equivalent wavevectors, its frequency, speed and lifetime, and their joint share: branch 2 at q = (1/11, 0, 0), ×4, 8 cm⁻¹, 1.6 km/s, 16 ps, 3.0%; branch 1 at q = (1/11, 0, 1/5), ×8, 8 cm⁻¹, 0.99 km/s, 22 ps, 2.7%; branch 2 at q = (2/11, 1/11, 1/5), ×16, 16 cm⁻¹, 1.6 km/s, 3.2 ps, 1.5%; branch 1 at q = (2/11, 0, 1/5), ×8, 14 cm⁻¹, 1.5 km/s, 6.5 ps, 1.4%; branch 1 at q = (1/11, 0, 0), ×4, 7 cm⁻¹, 1.3 km/s, 11 ps, 1.4%; branch 1 at q = (2/11, 1/11, 1/5), ×16, 15 cm⁻¹, 1.3 km/s, 3.7 ps, 1.3%; branch 9 at q = (2/11, 1/11, 3/5), ×16, 68 cm⁻¹, 2.3 km/s, 1.3 ps, 1.2%; branch 4 at q = (1/11, 1/11, 0), ×4, 22 cm⁻¹, 2.6 km/s, 2.7 ps, 1.1%. The modes nearest Γ also stand for the longer waves that the mesh misses, so their shares, and those of the lowest frequencies, depend on the mesh. The four-phonon rates are sampled at random, so the lifetime and share of a mode that is scattered mostly that way can be far off.", "It would be 105% higher without four-phonon scattering, the same with one isotope of each element, and the same by relaxation times, which treat every collision as resisting the flow. Tunnelling between modes gives 54% of it, or 0.18 W/(m K), which is left out of the shares of the heat above. Our own correction for the longest sound waves, which phono3py's mesh samples poorly, gives 3% of the conductivity. In grains of 100 nm, whose walls scatter every phonon, it is 0.32 W/(m K), or 97% as much. Of the heat in those grains, tunnelling aside, half is carried below 50 cm⁻¹ and nine tenths below 82, and the lowest three branches carry 31%. With the bulk crystal's tunnelling, the conductivity within such a grain is 0.36 W/(m K) along a, 0.36 along b and 0.25 along c. Tunnelling isn't calculated again for the mean values without four-phonon scattering, with one isotope of each element and in grains, but is held at 0.18 W/(m K).", "By the fitted force constants, the lowest optical mode at Γ is 20 cm⁻¹, moving the atoms mostly along c, with 88% of its kinetic energy on Hg and 12% on Se; and the lowest mode of the waves that double the cell, at the zone-boundary point q = (0, 0, 1), is 7 cm⁻¹, moving the atoms mostly along c, with 85% of its kinetic energy on Hg and 15% on Se. Under 40 cm⁻¹ the fit can be off by tens of cm⁻¹, and can hide a weak instability.", "At 600 K its phonons are strongly damped. Heat then also shifts their frequencies, which is left out, and can change the value by a third or more.", "In its harmonic spectrum, by frozen waves, a mode at Γ or on the zone's boundary is too soft, beside the calculation's noise, to be sure of its frequency or that it's real."]}, "run_times": {"this_property": ["Drawing of randomly displaced supercells: 1 s on 4 vCPUs (AMD EPYC).", "r²SCAN+rVV10 single point, 128 runs: from 9 s (24 atoms, 12 k-points) to 41 s (40 atoms, 16 k-points) on 16 vCPUs (AMD EPYC), summing to 34 min.", "r²SCAN+rVV10 single point, 16 runs (24 atoms, 9 k-points): 22 to 35 s each on 4 vCPUs (AMD EPYC), summing to 7.2 min.", "r²SCAN DFPT permittivity and Born charges with their ground state (8 atoms, 200 k-points, further k-points of its own for the field's response): 44 s on 16 vCPUs (AMD EPYC).", "phono3py and FourPhonon, phonon Boltzmann transport with three-phonon scattering and randomly sampled four-phonon processes, after a fit of force constants to given forces (8 atoms, 1,210 three-phonon q-points): 3.3 min on 16 vCPUs (Intel Xeon).", "Together these used 11 vCPU-hours."]}}